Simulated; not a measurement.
{"series": "ZrCpCl* → ZrCl* + (Cp)* (Cp is cyclopentadienyl, C5H5), on the clean faces of conductors", "what_changes": "the face", "about": "These values are gathered from the members' own records, and the series may have further members that aren't given here. A pair of members is compared in the methods that have both. The methods disagree on it if two put it in opposite orders, each by more than any stated margin, and it's otherwise too close to tell if one is within that margin. Signs are counted likewise. A percentage is null where the mean size is within the margin. Agreement between methods doesn't show that they're right.", "quantities": [{"quantity": "the reaction's energy, in eV", "methods_and_checks": ["Plane-wave PAW DFT. rev-vdW-DF2 made the structures and vibrations, from starts that learned potentials proposed, and r²SCAN+rVV10, optB88-vdW and RPBE are single points on those structures. optB88-vdW is close kin to rev-vdW-DF2, so their agreement shows little, and RPBE has no dispersion, so it binds large fragments too weakly. A star marks what is adsorbed. Each fragment is alone in its cell on a clean face, where a film that grows is crowded and rough. Energies are electronic, with no zero-point energy unless they say so. Against 9 binding energies of H, O and small molecules on Ru, Rh and Ir, derived from measurements, the mean absolute error was 0.33 eV (29% of the mean size) in rev-vdW-DF2, 0.49 (43%) in r²SCAN+rVV10, 0.33 (29%) in optB88-vdW and 0.29 (25%) in RPBE. In rev-vdW-DF2, all of them were too strong. RPBE's error is mostly that of NH₃ and two alkanes, which it binds too weakly or not at all. In rev-vdW-DF2, 7 differences between them of over 0.2 eV (0.61 on average) were 25% off, and 100% had the right sign. So rev-vdW-DF2 missed our pass mark (0.2 eV and 25%, with differences under 50% off and 85% right in sign). Trends between faces are barely tested. No measured case had a halogen, a precursor or a large ligand, or was on Mo or a compound. In all 26 whole reactions that were checked against tabulated enthalpies (of metal halides, carbonyls and RuO₄), all four methods put the way from the gaseous precursor to the film too far uphill, by a mean 1.6 to 1.9 eV a molecule (47% to 57% of the mean size). Their spread doesn't show this error, and how it's shared among the steps is unknown."], "members": [{"member": "D0₂₃-ZrAl₃(110)", "rev-vdW-DF2": 1.12, "r²SCAN+rVV10": 1.22, "optB88-vdW": 1.08, "RPBE": 0.94}, {"member": "ZrSi₂(021)", "rev-vdW-DF2": 1.06, "r²SCAN+rVV10": 1.1, "optB88-vdW": 1.05, "RPBE": 1.04}], "agreement": {"margin": 0.05, "all methods but RPBE": {"on_each_member's_sign": {"agree": 2, "disagree": 0}, "on_each_pair's_order": {"agree": 0, "disagree": 0, "too_close_to_tell": 1}}, "all methods": {"on_each_member's_sign": {"agree": 2, "disagree": 0}, "on_each_pair's_order": {"agree": 0, "disagree": 1}}, "r²SCAN+rVV10 against rev-vdW-DF2": {"on_each_member's_sign": {"agree": 2, "disagree": 0}, "on_each_pair's_order": {"agree": 1, "disagree": 0}, "mean_difference": 0.07, "mean_absolute_difference_as_percent_of_the_mean_size": 6.4, "mean_absolute_difference_in_changes_between_members_as_percent_of_their_mean_size": 100.0}, "optB88-vdW against rev-vdW-DF2": {"on_each_member's_sign": {"agree": 2, "disagree": 0}, "on_each_pair's_order": {"agree": 0, "disagree": 0, "too_close_to_tell": 1}, "mean_difference": -0.025, "mean_absolute_difference_as_percent_of_the_mean_size": 2.3, "mean_absolute_difference_in_changes_between_members_as_percent_of_their_mean_size": 50.0}, "RPBE against rev-vdW-DF2": {"on_each_member's_sign": {"agree": 2, "disagree": 0}, "on_each_pair's_order": {"agree": 0, "disagree": 1}, "mean_difference": -0.1, "mean_absolute_difference_as_percent_of_the_mean_size": 9.2, "mean_absolute_difference_in_changes_between_members_as_percent_of_their_mean_size": 266.7}}}, {"quantity": "the barrier, as the rise from the reactants to the highest of them, the top and the products, in eV", "methods_and_checks": ["Plane-wave PAW DFT. rev-vdW-DF2 made the structures and vibrations, from starts that learned potentials proposed, and r²SCAN+rVV10, optB88-vdW and RPBE are single points on those structures. optB88-vdW is close kin to rev-vdW-DF2, so their agreement shows little, and RPBE has no dispersion, so it binds large fragments too weakly. A star marks what is adsorbed. Each fragment is alone in its cell on a clean face, where a film that grows is crowded and rough. Energies are electronic, with no zero-point energy unless they say so. Against 15 barriers of small molecules on Ru, Rh, Ir and NiAl, derived from measurements (three are those of functionals that match molecular beams, one of them RPBE), the mean absolute error was 0.41 eV (46% of the mean size) in rev-vdW-DF2, 0.50 (55%) in r²SCAN+rVV10, 0.35 (39%) in optB88-vdW and 0.16 (18%) in RPBE. On average rev-vdW-DF2 put the 7 from the gas 0.56 eV (77%) too low, the 5 splittings on the surface 0.29 eV (31%) too low and the 3 recombinations 0.28 eV (22%) too high. In rev-vdW-DF2, 29 differences between them of over 0.2 eV (0.87 on average) were 58% off, and 86% had the right sign. So rev-vdW-DF2 missed our pass mark (0.2 eV and 25%, with differences under 50% off and 85% right in sign). RPBE met it. Trends between faces are barely tested. No measured case had a halogen, a precursor or a large ligand, or was on Mo or a silicide. In all 26 whole reactions that were checked against tabulated enthalpies (of metal halides, carbonyls and RuO₄), all four methods put the way from the gaseous precursor to the film too far uphill, by a mean 1.6 to 1.9 eV a molecule (47% to 57% of the mean size). Their spread doesn't show this error, and how it's shared among the steps is unknown."], "members": [{"member": "D0₂₃-ZrAl₃(110)", "rev-vdW-DF2": 1.74, "r²SCAN+rVV10": 1.88, "optB88-vdW": 1.68, "RPBE": 1.55}, {"member": "ZrSi₂(021)", "rev-vdW-DF2": 1.75, "r²SCAN+rVV10": 1.87, "optB88-vdW": 1.71, "RPBE": 1.67}], "agreement": {"margin": 0.05, "all methods but RPBE": {"on_each_member's_sign": {"agree": 2, "disagree": 0}, "on_each_pair's_order": {"agree": 0, "disagree": 0, "too_close_to_tell": 1}}, "all methods": {"on_each_member's_sign": {"agree": 2, "disagree": 0}, "on_each_pair's_order": {"agree": 0, "disagree": 0, "too_close_to_tell": 1}}, "r²SCAN+rVV10 against rev-vdW-DF2": {"on_each_member's_sign": {"agree": 2, "disagree": 0}, "on_each_pair's_order": {"agree": 0, "disagree": 0, "too_close_to_tell": 1}, "mean_difference": 0.13, "mean_absolute_difference_as_percent_of_the_mean_size": 7.4, "mean_absolute_difference_in_changes_between_members_as_percent_of_their_mean_size": null}, "optB88-vdW against rev-vdW-DF2": {"on_each_member's_sign": {"agree": 2, "disagree": 0}, "on_each_pair's_order": {"agree": 0, "disagree": 0, "too_close_to_tell": 1}, "mean_difference": -0.05, "mean_absolute_difference_as_percent_of_the_mean_size": 2.9, "mean_absolute_difference_in_changes_between_members_as_percent_of_their_mean_size": null}, "RPBE against rev-vdW-DF2": {"on_each_member's_sign": {"agree": 2, "disagree": 0}, "on_each_pair's_order": {"agree": 0, "disagree": 0, "too_close_to_tell": 1}, "mean_difference": -0.135, "mean_absolute_difference_as_percent_of_the_mean_size": 7.7, "mean_absolute_difference_in_changes_between_members_as_percent_of_their_mean_size": null}}}]}